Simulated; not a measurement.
{"formula": "TaFe", "space_group": "Pm-3m", "property": "orbital make-up of the electronic states", "method": {"name": "r²SCAN, with Löwdin's projections of the states", "program": "our DFT code", "known_error": "In our tests on 61 crystals, our DFT code and VASP agreed within 0.05 eV on a centre and 1 point on a share nine times in ten, but another choice of orbitals often changes a share by 10 to 60% of itself, and typically moves a centre by 0.1 eV, or by 0.3 for an early metal's d and 0.7 for a metal's p."}, "notes": ["Our DFT code projects the states on free atoms' orbitals, made orthogonal by Löwdin's method, and our own script averages over energy, so counts and shares are approximate.", "A shell's centre is the mean energy of the middle 80% of its filled states, over all its element's atoms, and its marks are the means around their 10% and 90% points. Its count includes its share of the bonds, so a formally empty shell has one too.", "Energies are from the Fermi level, and states are counted down to −12 eV, or −17 for Ta 5d. A shell may have gaps between its marks, so its centre is a mean and needn't be a level. Weight in a distant band can pull a mark far out, and the centre too.", "Densities of states are of both spins, and are converged to about 5%, except beside narrow peaks and in dips. Those at the Fermi level are averaged over about 0.1 eV, so beside a steep edge they take in its tail.", "The rest of the states lies in shells that aren't named, such as most elements' outer s, or in no orbital, as between the atoms. Most metals' empty p shells aren't projected on, so their neighbours' counts and shares take in part of that weight.", "These states are calculated without spin–orbit coupling, which would split Ta 5d.", "The remaining notes are on the crystal's structure and ground state.", "r²SCAN puts the magnetic metals Cr, Fe and Co too low in energy beside many of their compounds, so one that has been made can seem unstable, most of all where that element is among its competing phases.", "r²SCAN can give a metal moments that are too large, or that the real one lacks, and can choose the wrong order."], "caution": "The crystal's structure or ground state is in some doubt; see the notes after the results.", "structure": {"cell": {"a": 3.062}, "sites": [["Ta", "1a", 0, 0, 0], ["Fe", "1b", 0.5, 0.5, 0.5]], "relaxed_in": "r²SCAN", "starting_structure": "a calculated one from the Open Quantum Materials Database"}, "values": {"filled_shells": {"Ta 5d": {"electrons_per_atom": 4.0, "centre_eV": -2.81, "lower_mark_eV": -4.8, "upper_mark_eV": -0.8}, "Fe 3d": {"electrons_per_atom": 6.8, "centre_eV": -2.18, "lower_mark_eV": -4.0, "upper_mark_eV": -0.8}}, "states_at_the_fermi_level_per_eV_per_atom": 0.6, "mean_states_per_eV_per_atom_in_ranges_from_the_fermi_level": {"−1.5 to 0 eV": 1.02, "−0.3 to 0 eV": 0.66, "0 to 0.3 eV": 0.63, "0 to 1.5 eV": 0.73}, "shares_at_the_fermi_level_percent": {"Ta 5d": 48, "Fe 3d": 37, "the rest": 16}, "states_at_the_fermi_level_per_eV_per_atom_of_its_element": {"Ta 5d": 0.57, "Fe 3d": 0.44}}, "ground_state": {"method": "r²SCAN", "program": "our DFT code", "energy_above_hull_meV_per_atom": 43, "magnetic_order": "ferromagnetic"}, "notes_on_the_results": {"notes": ["Within 1.5 eV of the Fermi level the density of states, per eV and atom and averaged over about 0.1 eV, is highest (1.39) at −1.10 eV. Within 1.5 eV of the Fermi level it is lowest (0.55) at +0.90 eV.", "The remaining notes are on the crystal's structure and ground state.", "Another structure of this formula, one from the Materials Project in space group R-3m, lies 42 meV per atom below the crystal."]}, "run_times": {"this_property": ["Our DFT code, r²SCAN single point with density of states (2 atoms, 12×12×12 k-mesh, 21×21×21 k-mesh for the density of states, spin-polarised): 20 s on 4 vCPUs (Intel Xeon)."]}}